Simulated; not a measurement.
{"formula": "CuC3N7H4", "space_group": "P-1", "property": "electric field gradients and quadrupole couplings", "method": {"name": "r²SCAN+rVV10", "program": "dft", "known_error": "In our tests on 74 crystals, none a known magnet or with a U, 83 quadrupole couplings lay typically 10% from the measured ones, but small ones can be far off, and in four salts with nearly degenerate d orbitals Fe's Mössbauer splittings were mostly 1.6 to 3 times too large."}, "notes": ["The gradients are for atoms at rest. Vzz is the tensor's principal value of largest size. A coupling is the size of eQVzz/h, for the isotope's tabulated quadrupole moment Q (Stone, IAEA, INDC(NDS)-0833, 2021). A site's number counts its element's sites in the structure's order.", "The gradients are those of the magnetic state, whose order, uneven filling of the orbitals or slight distortion can give a site a gradient or an asymmetry that the structure's symmetry forbids. Where it makes a site's atoms differ, the largest is given. An NQR line leaves out the hyperfine field of that order, which would split it.", "Our tests had no ²H, and no ¹⁴N in a molecule. Where water or a CH₃, NH₃ or NH₄ group turns, a measured coupling is an average, and can be far smaller.", "The remaining notes are on the crystal's structure and ground state.", "r²SCAN makes azides too stable beside N₂. So an azide can seem stable though the real one would release energy by giving off N₂.", "Without a U, the gap in r²SCAN+rVV10 of a compound with moments on an open d shell can be several times too narrow.", "r²SCAN+rVV10 can choose the wrong magnetic order, or give one to a crystal that really has none."], "caution": "Some of these results are doubtful; see the notes after them.", "values": {"sites": {"Cu": {"Vzz_1e21_V_per_m2": 13.6, "asymmetry": 0.58, "Vzz_axis": "towards a neighbouring N", "isotope": "63Cu", "quadrupole_coupling_size_MHz": 72.4, "highest_NQR_line_MHz": 38.2}, "C1": {"Vzz_1e21_V_per_m2": 2.88, "asymmetry": 0.88}, "C2": {"Vzz_1e21_V_per_m2": 2.92, "asymmetry": 0.87}, "C3": {"Vzz_1e21_V_per_m2": 1.24, "asymmetry": 0.53}, "N1": {"Vzz_1e21_V_per_m2": 6.9, "asymmetry": 0.5, "isotope": "14N", "quadrupole_coupling_size_MHz": 3.41, "highest_NQR_line_MHz": 2.99}, "N2": {"Vzz_1e21_V_per_m2": -0.72, "asymmetry": 0.61, "isotope": "14N", "quadrupole_coupling_size_MHz": 0.355, "highest_NQR_line_MHz": 0.321}, "N3": {"Vzz_1e21_V_per_m2": -6.78, "asymmetry": 0.35, "isotope": "14N", "quadrupole_coupling_size_MHz": 3.35, "highest_NQR_line_MHz": 2.81}, "N4": {"Vzz_1e21_V_per_m2": -2.57, "asymmetry": 0.87, "isotope": "14N", "quadrupole_coupling_size_MHz": 1.27, "highest_NQR_line_MHz": 1.23}, "N5": {"Vzz_1e21_V_per_m2": 3.15, "asymmetry": 0.94, "isotope": "14N", "quadrupole_coupling_size_MHz": 1.55, "highest_NQR_line_MHz": 1.53}, "N6": {"Vzz_1e21_V_per_m2": -0.59, "asymmetry": 0.04, "isotope": "14N", "quadrupole_coupling_size_MHz": 0.292, "highest_NQR_line_MHz": 0.222}, "N7": {"Vzz_1e21_V_per_m2": 6.99, "asymmetry": 0.47, "isotope": "14N", "quadrupole_coupling_size_MHz": 3.45, "highest_NQR_line_MHz": 3.0}, "H1": {"Vzz_1e21_V_per_m2": 2.79, "asymmetry": 0.08, "isotope": "2H", "quadrupole_coupling_size_MHz": 0.193, "highest_NQR_line_MHz": 0.148}, "H2": {"Vzz_1e21_V_per_m2": 2.7, "asymmetry": 0.04, "isotope": "2H", "quadrupole_coupling_size_MHz": 0.187, "highest_NQR_line_MHz": 0.142}, "H3": {"Vzz_1e21_V_per_m2": 2.74, "asymmetry": 0.05, "isotope": "2H", "quadrupole_coupling_size_MHz": 0.19, "highest_NQR_line_MHz": 0.144}, "H4": {"Vzz_1e21_V_per_m2": 2.75, "asymmetry": 0.04, "isotope": "2H", "quadrupole_coupling_size_MHz": 0.19, "highest_NQR_line_MHz": 0.144}}}, "structure": {"cell": {"a": 5.827, "b": 7.331, "c": 8.169, "alpha": 75.57, "beta": 74.93, "gamma": 82.43}, "sites": [["Cu", "2i", 0.2279, 0.4698, 0.0796], ["C", "2i", 0.1117, 0.4134, 0.6244], ["C", "2i", 0.2019, 0.3875, 0.4557], ["C", "2i", 0.4213, 0.2654, 0.4072], ["N", "2i", 0.0002, 0.312, 0.0514], ["N", "2i", 0.0552, 0.8399, 0.8574], ["N", "2i", 0.0852, 0.4767, 0.3328], ["N", "2i", 0.1142, 0.984, 0.7739], ["N", "2i", 0.4071, 0.9014, 0.1969], ["N", "2i", 0.4399, 0.7786, 0.1285], ["N", "2i", 0.4732, 0.6484, 0.0569], ["H", "2i", 0.1965, 0.3405, 0.7283], ["H", "2i", 0.3861, 0.1592, 0.3455], ["H", "2i", 0.489, 0.194, 0.5208], ["H", "2i", 0.4415, 0.6497, 0.6881]], "relaxed_in": "r²SCAN+rVV10", "starting_structure": "a measured one from the Crystallography Open Database"}, "ground_state": {"method": "r²SCAN+rVV10", "program": "dft", "energy_above_hull_meV_per_atom": 400, "magnetic_order": "antiferromagnetic"}, "notes_on_the_results": {"notes": ["By Löwdin's projections, Cu's d orbitals hold 9.36 electrons, and dxy + dx²−y² − (dxz + dyz)/2 − dz² is +0.45, with z along the axis of Vzz. These counts move charge from anions to cations, so they compare only between sites with like neighbours, and to about 0.03 electron. A positive imbalance makes Vzz more positive, but uneven p orbitals, which aren't counted, often outweigh it.", "Where the asymmetry is near 1, Vzz's sign and axis say little.", "The remaining notes are on the crystal's structure and ground state.", "Its volume ends 5% smaller than in the measured structure from which it began. The calculation leaves out thermal and zero-point expansion."]}, "run_times": {"this_property": ["r²SCAN+rVV10 single point with electric field gradients (60 atoms, 72 k-points, spin-polarised): 82 s on 16 vCPUs (AMD EPYC).", "r²SCAN+rVV10 single point (60 atoms, 72 k-points, spin-polarised): 2.1 min on 16 vCPUs (AMD EPYC).", "Together these used 55 vCPU-minutes."]}}